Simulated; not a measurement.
{"formula": "Cu2CdSiSeS3", "space_group": "Cm", "property": "point defect", "of": {"defect": "F on S's site", "site": ["S", "4b", 0.3595, 0.2823, 0.2265]}, "method": {"name": "HSE06 supercell at one k-point, with the atoms held where r²SCAN left them after a search in PBEsol, and corrected for its size", "program": "VASP 6.6.1, with our DFT code for the band gap and the permittivities, and pydefect 0.10.1 for the correction"}, "notes": ["Only the nearest neighbours are listed, so longer bonds may be left out.", "The remaining notes are on the crystal's structure and ground state.", "r²SCAN puts Cu's and Ag's filled d levels too high, so such a compound's gap is typically 0.6 to 1.1 eV too narrow, and can close."], "caution": "Some of these results are doubtful; see the notes after them.", "structure": {"cell": {"a": 7.823, "b": 7.805, "c": 6.473, "beta": 126.49}, "sites": [["Cu", "4b", 0, 0.2357, 0], ["Cd", "2a", 0.4908, 0, 0.4784], ["Si", "2a", 0.9813, 0, 0.4806], ["Se", "2a", 0.3443, 0, 0.7537], ["S", "2a", 0.8945, 0, 0.7394], ["S", "4b", 0.3595, 0.2823, 0.2265]], "relaxed_in": "r²SCAN", "starting_structure": "a calculated one from the Open Quantum Materials Database"}, "values": {"host_band_gap_eV": 2.09, "stable_charges": [1, 0, -1], "transition_levels": [{"charges": "+1/0", "above_valence_band_eV": 1.91, "below_conduction_band_eV": 0.18}, {"charges": "0/-1", "above_valence_band_eV": 1.98, "below_conduction_band_eV": 0.11}]}, "ground_state": {"method": "r²SCAN", "program": "our DFT code", "energy_above_hull_meV_per_atom": 14, "magnetic_order": "none"}, "notes_on_the_results": {"notes": ["Charges from +1 to −3 were calculated, in a supercell of 48 atoms whose images lie 10.1 Å apart. There, at one mean-value k-point, away from Γ, VASP relaxed 20 defect structures with PBEsol, and then, with r²SCAN, the best at each charge that the defect held. A relaxation stops, often at its first step in the second functional, once it is predicted to gain under 4 meV more in the first or 8 meV in the second, and that gain is counted. One that runs out of steps may have up to 50 meV left. The size correction (after Kumagai and Oba) uses a static permittivity of 9.2 to 10.3 by axis. Of two sites it is on the one that is lowest at a charge of +1, by 0.06 eV in PBEsol. Its other charges were started only there, and on another site its levels may differ.", "VASP then ran HSE06 on four of the defect's structures and on the perfect cell, with the atoms held. Those are the states that were stable in r²SCAN or might become so, and the hybrid hasn't tested any other charge. The valence-band top is the perfect cell's highest level, moved by r²SCAN's step from its k-point to the true top, and the gap of 2.1 eV is HSE06's by our DFT code.", "As the Fermi level rises through the gap, the defect's charge goes from +1 to 0, then −1. (+1/0) lies 1.91 eV above the valence-band top and 0.18 eV below the conduction-band bottom. (0/−1) lies 1.98 eV above the valence-band top and 0.11 eV below the conduction-band bottom.", "Counting from the valence-band top, the study from r²SCAN's energies, in the same gap, has (+1/−1) at 1.84 eV.", "At a charge of +1, it has 1 Si at 1.62 Å, where S had 1 Si at 2.15 Å, 2 Cu at 2.30 Å and 1 Cd at 2.56 Å (of which 2 Cu are now 3.32 Å away and 1 Cd is now 3.23 Å away), and lies 0.6 Å off the site. At a charge of 0, with one unpaired electron and 52% of the atoms' spin on one Cd, it has 1 Si at 1.62 Å and 1 Cd at 2.65 Å, where S had 1 Si at 2.15 Å, 2 Cu at 2.30 Å and 1 Cd at 2.56 Å (of which 2 Cu are now 3.18 to 3.23 Å away), and lies 0.8 Å off the site. At a charge of −1, it has 2 Cu at 2.16 Å and 1 Cd at 2.29 Å, where S had 1 Si at 2.15 Å, 2 Cu at 2.30 Å and 1 Cd at 2.56 Å (of which 1 Si is now 3.08 Å away), and lies 1.1 Å off the site, and one Cd atom has moved 1.1 Å towards the defect's site.", "The charge 0 is stable by only 0.04 eV, which is within this method's error, so it may not be stable at all. The level (0/−1) lies so near the conduction-band bottom that the charge −1 may not be stable."], "on_the_method": {"known_error": "Twenty donors' levels were 0.13 eV from measured ones on average, but the eight deeper than 0.1 eV were 0.3 off and the worst 1.2."}}, "run_times": {"this_property": ["Our DFT code, r²SCAN single point (8 atoms, 60 k-points): 7 s on 4 vCPUs (AMD EPYC 9R45).", "Our DFT code, HSE06 single point with band energies (8 atoms, 100 k-points, bands at 3 k-points): 95 s on 16 vCPUs (AMD EPYC).", "Our DFT code, r²SCAN single point with band energies (8 atoms, 128 k-points, bands at 4 k-points): 14 s on 4 vCPUs (AMD EPYC).", "Our DFT code, r²SCAN DFPT Γ-point phonons, permittivity and Born charges with their ground state (8 atoms, 128 k-points, further k-points of its own for the field's response): 3.9 min on 16 vCPUs (Intel Xeon).", "pydefect, finite-size charge corrections, 24 runs: 2 to 4 s each on 4 vCPUs, summing to 59 s.", "Its runs, timed or not, include those on the perfect crystal, and the semilocal search for the defect's structures."]}}